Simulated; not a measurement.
{"formula": "Ag10Si4O13", "space_group": "P-1", "property": "point defect", "of": {"defect": "C on O's site", "site": ["O", "2i", 0.1768, 0.1185, 0.2231]}, "method": {"name": "HSE06 supercell at one k-point, with the atoms held where r²SCAN left them after a search in PBEsol, and corrected for its size", "program": "VASP 6.6.1, with our DFT code for the band gap and the permittivities, and pydefect 0.10.1 for the correction"}, "notes": ["Charges from +2 to −2 were calculated, in a supercell of 108 atoms whose images lie 10.9 Å apart. There, at one mean-value k-point, away from Γ, VASP relaxed 18 defect structures with PBEsol, and then, with r²SCAN, the best at each charge that the defect held. A relaxation stops, often at its first step in the second functional, once it is predicted to gain under 4 meV more in the first or 8 meV in the second, and that gain is counted. One that runs out of steps may have up to 50 meV left. The size correction (after Kumagai and Oba) uses a static permittivity of 9.8 to 15.2 by axis. Of three sites it is on the one that is lowest at a charge of −2, by 0.95 and 1.44 eV in PBEsol. Its other charges were started only there, and on another site its levels may differ. Of the 13 sites that O has, only three were calculated.", "Only the nearest neighbours are listed, so longer bonds may be left out.", "The remaining notes are on the crystal's structure and ground state.", "r²SCAN puts Cu's and Ag's filled d levels too high, so such a compound's gap is typically 0.8 to 1.5 eV too narrow, and can close."], "caution": "The crystal's structure or ground state is in some doubt; see the notes after the results.", "values": {"host_band_gap_eV": 1.63, "stable_charges": [1, 0, -1], "transition_levels": [{"charges": "+1/0", "above_valence_band_eV": 0.37, "below_conduction_band_eV": 1.26}, {"charges": "0/-1", "above_valence_band_eV": 1.45, "below_conduction_band_eV": 0.18}]}, "structure": {"cell": {"a": 7.996, "b": 9.211, "c": 11.367, "alpha": 112.49, "beta": 98.25, "gamma": 101.56}, "sites": [["Ag", "2i", 0.0114, 0.1968, 0.076], ["Ag", "2i", 0.1231, 0.5983, 0.1341], ["Ag", "2i", 0.1678, 0.7192, 0.4202], ["Ag", "2i", 0.1539, 0.4058, 0.4205], ["Ag", "2i", 0.2131, 0.1654, 0.5626], ["Ag", "2i", 0.3208, 0.3695, 0.9295], ["Ag", "2i", 0.3049, 0.0693, 0.0606], ["Ag", "2i", 0.3836, 0.7673, 0.0431], ["Ag", "2i", 0.4269, 0.8691, 0.3282], ["Ag", "2i", 0.4297, 0.267, 0.4076], ["Si", "2i", 0.0716, 0.966, 0.2499], ["Si", "2i", 0.2159, 0.577, 0.7451], ["Si", "2i", 0.2637, 0.9106, 0.7344], ["Si", "2i", 0.4464, 0.5118, 0.2511], ["O", "2i", 0.0158, 0.791, 0.1226], ["O", "2i", 0.1093, -0.005, 0.7082], ["O", "2i", 0.1154, 0.4093, 0.6166], ["O", "2i", 0.1572, 0.7287, 0.7216], ["O", "2i", 0.1691, 0.5797, 0.8793], ["O", "2i", 0.1768, 0.1185, 0.2231], ["O", "2i", 0.1893, 0.9588, 0.376], ["O", "2i", 0.2745, 0.4215, 0.1271], ["O", "2i", 0.3675, 0.8872, 0.6208], ["O", "2i", 0.3894, 0.5578, 0.3892], ["O", "2i", 0.3914, 0.0143, 0.8809], ["O", "2i", 0.4311, 0.6176, 0.7606], ["O", "2i", 0.4318, 0.3268, 0.7556]], "relaxed_in": "r²SCAN", "starting_structure": "a measured one from the Crystallography Open Database"}, "ground_state": {"method": "r²SCAN", "program": "our DFT code", "energy_above_hull_meV_per_atom": 23, "magnetic_order": "none"}, "notes_on_the_results": {"notes": ["VASP then ran HSE06 on four of the defect's structures and on the perfect cell, with the atoms held. Those are the states that were stable in r²SCAN or might become so, and the hybrid hasn't tested any other charge. The valence-band top is the perfect cell's highest level, moved by r²SCAN's step from its k-point to the true top, and the gap of 1.6 eV is HSE06's by our DFT code.", "As the Fermi level rises through the gap, the defect's charge goes from +1 to 0, then −1. (+1/0) lies 0.37 eV above the valence-band top and 1.26 eV below the conduction-band bottom. (0/−1) lies 1.45 eV above the valence-band top and 0.18 eV below the conduction-band bottom.", "Counting from the valence-band top, the study from r²SCAN's energies, in the same gap, has (+1/0) at 0.82 eV; (0/−1) at 1.57 eV.", "At a charge of −1, with one unpaired electron and 42% of the atoms' spin on one C and one Ag, it has 1 Si at 1.85 Å and 4 Ag at 2.12 to 2.30 Å, where O had 1 Si at 1.64 Å and 2 Ag at 2.18 to 2.39 Å, and lies 0.3 Å off the site, and one O atom has moved 0.8 Å off its site. At a charge of 0, it has 1 Si at 1.88 Å and 4 Ag at 2.13 to 2.22 Å, where O had 1 Si at 1.64 Å and 2 Ag at 2.18 to 2.39 Å. At a charge of +1, with one unpaired electron and 48% of the atoms' spin on one C, two O and one Ag, it has 1 Si at 1.88 Å and 4 Ag at 2.12 to 2.20 Å, where O had 1 Si at 1.64 Å and 1 Ag at 2.18 Å.", "The remaining notes are on the crystal's structure and ground state.", "The crystal's relaxation moved far from the starting structure."], "on_the_method": {"known_error": "Only two deep acceptors' levels were checked, which were 0.06 and 0.13 eV deeper than measured."}}, "run_times": {"this_property": ["Our DFT code, r²SCAN single point (54 atoms, 18 k-points): 15 s on 16 vCPUs (AMD EPYC).", "Our DFT code, HSE06 single point with band energies (54 atoms, 12 k-points, bands at 1 k-point): 7.5 min on 32 vCPUs (AMD EPYC).", "Our DFT code, r²SCAN single point with band energies (54 atoms, 36 k-points, bands at 4 k-points): 28 s on 16 vCPUs (AMD EPYC).", "Our DFT code, r²SCAN DFPT Γ-point phonons, permittivity and Born charges with their ground state (54 atoms, 60 k-points, further k-points of its own for the field's response): 61 min on 16 vCPUs (AMD EPYC).", "pydefect, finite-size charge corrections, 21 runs: 2 to 6 s each on 4 vCPUs, summing to 49 s.", "Its runs, timed or not, include those on the perfect crystal, and the semilocal search for the defect's structures."]}}